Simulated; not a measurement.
{"formula": "Y3Al11", "space_group": "Immm", "property": "plasma frequency and Fermi velocity", "method": {"name": "r²SCAN", "program": "The DFT code and BoltzTraP2 26.3.1", "known_error": "In our tests on 28 metals, its plasma frequencies missed the measured ones by 13% in the median and were mostly too high, most of all in the magnets Fe and FeSn, at 1.7 and 2.6 times the measured."}, "notes": ["BoltzTraP2 interpolated the bands from 2392 irreducible k-points. The sums over the Fermi surface are at 300 K, without spin–orbit coupling. The plasma frequency is Drude's, unscreened. All electrons are taken to have one mean free path λ, which isn't calculated. Correlations that make electrons heavier are left out."], "structure": {"cell": {"a": 4.336, "b": 9.789, "c": 12.728}, "sites": [["Y", "2a", 0, 0, 0], ["Y", "4i", 0, 0, 0.3145], ["Al", "2d", 0.5, 0, 0.5], ["Al", "4h", 0, 0.2085, 0.5], ["Al", "8l", 0, 0.2757, 0.1339], ["Al", "8l", 0, 0.3683, 0.3347]], "relaxed_in": "r²SCAN", "starting_structure": "a calculated one from the Alexandria database"}, "values": {"plasma_frequency_eV": 4.0, "rms_fermi_velocity_1e5_m_per_s": 6.47, "resistivity_times_mean_free_path_1e-16_ohm_m2": 21.6, "lowest_plasma_frequency_eV": 3.74, "highest_plasma_frequency_eV": 4.28, "resistivity_times_mean_free_path_along_best_axis_1e-16_ohm_m2": 18.6, "resistivity_times_mean_free_path_along_worst_axis_1e-16_ohm_m2": 24.6}, "ground_state": {"method": "r²SCAN", "program": "dft", "energy_above_hull_meV_per_atom": 35, "magnetic_order": "none"}, "notes_on_the_results": {"notes": ["The plasma frequency is 4.28 eV along a, 3.96 along c and 3.74 along b, with a root mean square of 4.00. On their own k-mesh, these sums have 0.28 states per eV and atom at the Fermi level.", "The resistivity times λ is 18.6 × 10⁻¹⁶ Ω m² along a, 22.5 along b and 24.6 along c, with a harmonic mean of 21.6."]}, "run_times": {"this_property": ["r²SCAN single point with band energies, 10 runs (14 atoms, 160 k-points): from 8 s (bands at 54 k-points) to 29 s (bands at 1,196 k-points) on 16 vCPUs (AMD EPYC), summing to 2.6 min.", "BoltzTraP2, band interpolation and Boltzmann transport, 5 runs (14 atoms, 8 bands): from 6 s (135 irreducible k-points) to 49 s (2,392 irreducible k-points) on 4 vCPUs (AMD EPYC), summing to 81 s.", "Together these used 48 vCPU-minutes."]}}